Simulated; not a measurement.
{"property": "formation energy and charge levels of a defect in a 2D semiconductor or insulator", "host": "monolayer HfS₂ (1T)", "formula": "HfS2", "defect": "an adatom of Ge", "symbol": "Ge_ad", "series": ["Adatoms on monolayer HfS₂, with what is put in changing", "Monolayers with Ge as an adatom, with the host changing"], "method": "Plane-wave PAW DFT in our DFT code, on a free-standing monolayer that repeats only in its plane, with no symmetry and no vibrations. r²SCAN+rVV10 made 100 rough relaxations in a cell of 36 sites at one k-point, from different sites, remade bonds, random moves and net spins, and from the lowest neutral shapes among 120 relaxations in a learned potential. The search had no starts from the learned potential PET-MAD. In 3,051 other cases its starts gave a neutral form over 0.1 eV (4% of a typical gap) below the other first starts' in 1.0%, and such a form of another defect in 2.4%. That test covered only neutral states. r²SCAN+rVV10 relaxed the lowest few at each charge in the main cell of 108 sites at Γ, and HSE06, which has no dispersion here, relaxed the lowest few of those, and each charge's shape at the next. r²SCAN+rVV10 also tried HSE06's lowest. rev-vdW-DF2 relaxed only r²SCAN+rVV10's lowest, or failing that HSE06's. Each of these three functionals has its own lattice, which is held. Forces were brought under 0.025 eV/Å. The charges from −2 to +2 were tried. The screened hybrid is a single point on HSE06's structure. It is r²SCAN with a share of exact exchange that follows the sheet's calculated screening, from 10% at short range to 100% at long range. Spin–orbit coupling is only in the values that name it, which are single points with any moment along the normal. Each listed charge's lowest state in the main cell was tested by our DFT code's search for lower electronic states. A charged cell is corrected to a lone defect by our own form of the dielectric-slab correction (after Komsa and others, Phys. Rev. X 4, 031044), with r²SCAN+rVV10's static polarisabilities and the far atoms' potentials.", "lab_check_and_known_error": "This kind missed its lab check for levels, sites and ionisation energies, and passed it for the type of doping. The levels were measured by tunnelling in Mo and W dichalcogenides on substrates, while these sheets are free, and are themselves uncertain by 0.1 to 0.35 eV. With spin–orbit shifts added, HSE06's one-electron levels missed 21 measured depths by 0.30 eV on average (14% of the gap, against a mark of 10%), mostly by being shallower, and ordered 87% of clearly different pairs rightly. Its charge transition levels missed 12 by 0.29 eV (15%), the screened hybrid's by 0.27 (14%), and both ordered only 55% rightly. HSE06 had the measured type of doping in 24 of 26 cases, and the site, shape or spin in 10 of 14, some of them measured on thicker crystals, and two hosts' ionisation energies missed by 3% on average. Before doubtful measurements were set aside those were 25 of 29, 10 of 15 and, for three hosts, 6%. No formation energy was checked against a measurement. In r²SCAN+rVV10, and mostly in Mo and W dichalcogenides, a cell about twice as large moved formation energies and levels by 0.02 eV on average (under 1% of the mean energy or gap), though a shallow carrier's can move by 0.2. In that functional VASP repeated 49 formation energies to 0.02 eV on average (0.7% of their mean size), and 99 levels to under 0.01 eV (0.3% of the gap). In 59 cases from across this kind, a search with three times the starts found an HSE06 state that was over 0.1 eV lower (4% of a typical gap) at 10 of 195 charges, by up to 0.85 eV, though at none in a Mo or W dichalcogenide.", "definitions": "A defect counts as named while its guests stay near their sites and no other atom leaves its own by most of a bond. Other defects of the same atoms, such as swaps, weren't searched in full. Charge transition levels are thermodynamic, between the lowest shapes and spins found at each charge, and include the weakly screened energy of charging a sheet in vacuum. Of the band gaps, only the screened hybrid's and G₀W₀'s have that energy too, so a level just beyond another method's edge (a negative depth) can be inside a free sheet's gap. The screened hybrid's depths can be a few tenths of an eV too large, as its gap is mostly wider than G₀W₀'s and lacks spin–orbit coupling. A substrate or a dielectric would narrow the gap, and make donors and acceptors shallower. A carrier spreads over the cell if its mean weight on the outer half of the atoms is over 60% of that on all. A charge that is only such a carrier isn't counted, and a method that doesn't hold a charge has no value for its levels. A defect that is positive at mid-gap acts as a donor, and one that is negative as an acceptor, while a neutral one may still be a deep trap. There two charges are given where a level lies within 0.1 eV, and a neutral defect's spread carrier counts as given up. The screening length is 2π times the in-plane polarisability. One-electron levels are Kohn–Sham eigenvalues above that method's valence band, aligned by the far atoms with no charge correction. They're among the ten bands on either side of the last filled one, less those that spread over the cell. Without spin or spin–orbit coupling each holds two electrons. HSE06's solid reservoirs have r²SCAN+rVV10's cells, which are scaled to its own minimum unless they hold layers, chains or molecules. In a limit that is rich in one of the host's elements, the monolayer sets the other's, and no further compound is considered. A method in which the monolayer is unstable against its elements has no such limits. Heights count from the bent sheet, and nearest atoms are in Å from the defect's middle, with z along the normal. Moments are Hirshfeld's. A small v is a vacancy.", "notes": ["Ge_ad(-1) is counted, in r²SCAN+rVV10 and the runs that start from it, with a net spin of 1 μB and another shape. There: One Ge lies 1.05 Å beyond the sheet's outer plane of atoms, in line with a site of S on the sheet's far side along the normal, with 3 S at 2.48 (×2) and 2.56 Å and 3 Hf at 2.95, 3.29 and 3.32 Å.", "At the charge -2, HSE06 didn't hold a further electron at the defect.", "In the screened hybrid the charge -1 is stable over less than 0.15 eV, which is within the method's error."], "host_values": {"lattice_constants_Å": {"HSE06": [3.649], "r²SCAN+rVV10": [3.633], "rev-vdW-DF2": [3.629]}, "bonds_in_HSE06_Å": {"Hf–S": [2.55]}, "band_gap_eV": {"HSE06": 2.18, "screened hybrid": 3.05, "r²SCAN+rVV10": 1.63, "rev-vdW-DF2": 1.22, "r²SCAN+rVV10 with spin–orbit coupling": 1.56, "G₀W₀ from r²SCAN, on HSE06's structure": 3.04}, "valence_band_from_the_vacuum_eV": {"HSE06": -7.06, "screened hybrid": -7.5, "r²SCAN+rVV10": -6.71, "rev-vdW-DF2": -6.52, "r²SCAN+rVV10 with spin–orbit coupling": -6.64}, "static_screening_length_in_r²SCAN+rVV10_Å": 101.8, "carriers_trapped_by_the_perfect_sheet": {"about": "In the same cells and methods, the sheet with no defect was searched for a pair of holes or of electrons that traps itself, from joined atoms and broken bonds, and in HSE06 for a single carrier, from a few distortions. A positive depth means that they are lower trapped than in the band, and a negative one that the state is metastable. No barrier to trapping was calculated, and none of this was checked against a measurement.", "states": [{"carriers": "two holes", "structure_in_HSE06": "Of the host's atoms, these have drawn together: S–S from 3.65 to 2.09 Å. Of the host's atoms, these have drawn apart: Hf–S from 2.55 to 3.66 Å (×2). The sheet bends by 0.2 Å across the cell.", "transition": "(+2/0)", "above_the_valence_band_eV": {"HSE06": -0.27, "screened hybrid": 0.06, "r²SCAN+rVV10": -0.7}}]}, "formation_energy_eV_per_formula_unit": {"HSE06": -5.32, "r²SCAN+rVV10": -5.21, "rev-vdW-DF2": -4.72}}, "formation_energy_when_neutral_eV": {"caution": "Some of these results are doubtful; see the notes after them.", "from diamond-structure Ge": {"HSE06": 2.04, "r²SCAN+rVV10": 1.97, "rev-vdW-DF2": 1.4}, "notes_on_the_results": {"caution": ["The defect overlaps its images, so this value depends on the cell's size. In r²SCAN+rVV10 it moves by +0.14 eV from Γ to the zone's boundary."]}}, "energy_released_as_the_free_neutral_atom_joins_the_sheet_eV": {"HSE06": 1.68, "r²SCAN+rVV10": 2.09, "rev-vdW-DF2": 2.43}, "charge_with_the_Fermi_level_at_mid_gap": {"HSE06": "+2", "screened hybrid": "+2", "r²SCAN+rVV10": "+2", "rev-vdW-DF2": "+2 or +1"}, "charges_stable_within_the_gap": {"HSE06": [2, 1, 0], "screened hybrid": [2, 1, 0, -1]}, "charge_transition_levels": [{"transition": "(+2/+1)", "caution": "Some of these results are doubtful; see the notes after them.", "from_the_vacuum_eV": {"HSE06": -5.58, "screened hybrid": -5.6, "r²SCAN+rVV10": -5.73, "rev-vdW-DF2": -5.91, "r²SCAN+rVV10 with spin–orbit coupling": -5.72}, "above_the_valence_band_eV": {"HSE06": 1.47, "screened hybrid": 1.89, "r²SCAN+rVV10": 0.98, "rev-vdW-DF2": 0.61, "r²SCAN+rVV10 with spin–orbit coupling": 0.92}, "below_the_conduction_band_eV": {"HSE06": 0.71, "screened hybrid": 1.16, "r²SCAN+rVV10": 0.64, "rev-vdW-DF2": 0.62, "r²SCAN+rVV10 with spin–orbit coupling": 0.64}, "notes_on_the_results": {"caution": ["In rev-vdW-DF2 a carrier spreads over the cell, unlike in HSE06."]}}, {"transition": "(+1/0)", "caution": "Some of these results are doubtful; see the notes after them.", "from_the_vacuum_eV": {"HSE06": -5.37, "screened hybrid": -5.42, "r²SCAN+rVV10": -5.41, "rev-vdW-DF2": -5.56, "r²SCAN+rVV10 with spin–orbit coupling": -5.41}, "above_the_valence_band_eV": {"HSE06": 1.69, "screened hybrid": 2.08, "r²SCAN+rVV10": 1.3, "rev-vdW-DF2": 0.96, "r²SCAN+rVV10 with spin–orbit coupling": 1.23}, "below_the_conduction_band_eV": {"HSE06": 0.5, "screened hybrid": 0.98, "r²SCAN+rVV10": 0.33, "rev-vdW-DF2": 0.26, "r²SCAN+rVV10 with spin–orbit coupling": 0.33}, "notes_on_the_results": {"caution": ["In rev-vdW-DF2 a carrier spreads over the cell, unlike in HSE06."]}}, {"transition": "(0/-1)", "caution": "Some of these results are doubtful; see the notes after them.", "from_the_vacuum_eV": {"HSE06": -4.66, "screened hybrid": -4.58, "r²SCAN+rVV10": -4.46, "r²SCAN+rVV10 with spin–orbit coupling": -4.46}, "above_the_valence_band_eV": {"HSE06": 2.4, "screened hybrid": 2.92, "r²SCAN+rVV10": 2.25, "r²SCAN+rVV10 with spin–orbit coupling": 2.19}, "below_the_conduction_band_eV": {"HSE06": -0.22, "screened hybrid": 0.14, "r²SCAN+rVV10": -0.62, "r²SCAN+rVV10 with spin–orbit coupling": -0.62}, "notes_on_the_results": {"caution": ["At the charge -1, r²SCAN+rVV10 has another shape or spin than HSE06, and rev-vdW-DF2 starts from that. At the charge -1 the carrier is lower when spread over the cell in HSE06 and r²SCAN+rVV10, where a higher state that holds it is counted."]}}], "agreement_of_the_methods": "HSE06, r²SCAN+rVV10 and rev-vdW-DF2 agree on the sign of the formation energy from the elements, and span 0.64 eV, or 31% of the largest. HSE06, screened hybrid, r²SCAN+rVV10 and rev-vdW-DF2 agree on its charge at mid-gap, though a level lies close to there. From the vacuum, the 4 functionals' (+2/+1) levels span 0.33 eV, or 15% of HSE06's gap. From the vacuum, the 4 functionals' (+1/0) levels span 0.19 eV, or 9% of HSE06's gap. From the vacuum, the 3 functionals' (0/-1) levels span 0.20 eV, or 9% of HSE06's gap.", "states": [{"charge": 2, "method": "HSE06", "net_spin_μB": 0, "structure": "One Ge lies 1.42 Å beyond the sheet's outer plane of atoms, in line with a site of Hf along the normal, with 3 S at 2.45 Å and 1 Hf at 3.22 Å. The sheet bends by 0.2 Å across the cell.", "Bader_charges_e": ["Ge +1.07"], "one_electron_levels_in_the_gap_eV": {"HSE06": [], "r²SCAN+rVV10 with spin–orbit coupling": []}, "charge_correction_eV": 2.07, "nearest_atoms": ["Ge 0.00 0.00 2.67", "S 0.00 1.98 1.23", "S 1.72 -0.99 1.23", "S -1.71 -0.99 1.22", "Hf 0.01 0.00 -0.55"], "next_states_found": [{"higher_by_eV": {"HSE06": 0.12}, "net_spin_μB": 0, "structure": "One Ge lies 1.40 Å beyond the sheet's outer plane of atoms, in line with a site of S on the sheet's far side along the normal, with 3 S at 2.44 Å. The sheet bends by 0.2 Å across the cell."}]}, {"charge": 1, "method": "HSE06", "net_spin_μB": 1, "structure": "One Ge lies 1.37 Å beyond the sheet's outer plane of atoms, in line with a site of Hf along the normal, with 3 S at 2.46 Å and 1 Hf at 3.05 Å. The sheet bends by 0.2 Å across the cell.", "largest_moments_μB": ["Hf 0.14", "Ge 0.05"], "Bader_charges_e": ["Ge +0.97"], "one_electron_levels_in_the_gap_eV": {"HSE06": ["1.82: up, filled, 50% on Hf, 44% on S, 5% on Ge"], "r²SCAN+rVV10 with spin–orbit coupling": ["1.43: filled"]}, "charge_correction_eV": 0.57, "nearest_atoms": ["Ge 0.00 0.00 2.65", "S 0.00 2.05 1.30", "S 1.77 -1.03 1.30", "S -1.78 -1.03 1.30", "Hf 0.00 0.00 -0.40"], "next_states_found": [{"higher_by_eV": {"HSE06": 0.04}, "net_spin_μB": 1, "structure": "One Ge lies 1.41 Å beyond the sheet's outer plane of atoms, in line with a site of Hf along the normal, with 3 S at 2.44 (×2) and 2.45 Å and 1 Hf at 3.21 Å. The sheet bends by 0.2 Å across the cell."}, {"higher_by_eV": {"HSE06": 0.18}, "net_spin_μB": 1, "structure": "One Ge lies 1.38 Å beyond the sheet's outer plane of atoms, in line with a site of S on the sheet's far side along the normal, with 3 S at 2.42 (×2) and 2.44 Å."}]}, {"charge": 0, "method": "HSE06", "net_spin_μB": 0, "structure": "One Ge lies 1.34 Å beyond the sheet's outer plane of atoms, in line with a site of Hf along the normal, with 3 S at 2.55 Å and 1 Hf at 2.75 Å.", "Bader_charges_e": ["Ge +0.64"], "one_electron_levels_in_the_gap_eV": {"HSE06": ["1.51: filled, 42% on Hf, 40% on S, 18% on Ge"], "r²SCAN+rVV10 with spin–orbit coupling": ["1.25 (×2): filled"]}, "nearest_atoms": ["Ge 0.00 0.00 2.77", "S 1.90 -1.09 1.49", "S -1.91 -1.10 1.48", "S -0.01 2.21 1.49", "Hf -0.01 0.01 0.01"], "next_states_found": [{"higher_by_eV": {"HSE06": 0.17}, "net_spin_μB": 2, "structure": "One Ge lies 1.38 Å beyond the sheet's outer plane of atoms, in line with a site of Hf along the normal, with 3 S at 2.45 Å and 1 Hf at 3.05 Å."}]}, {"charge": -1, "method": "HSE06", "net_spin_μB": 3, "structure": "One Ge lies 1.38 Å beyond the sheet's outer plane of atoms, in line with a site of Hf along the normal, with 3 S at 2.45 Å and 1 Hf at 3.04 Å.", "largest_moments_μB": ["Hf 0.29", "Hf 0.14", "Hf 0.14", "Hf 0.14", "Hf 0.14", "Hf 0.14", "Hf 0.14"], "Bader_charges_e": ["Ge +0.90"], "one_electron_levels_in_the_gap_eV": {"HSE06": ["1.75: up, filled, 50% on Hf, 44% on S, 6% on Ge", "1.92 (×2): up, filled, 56% on Hf, 42% on S", "2.13: down, empty, 53% on Hf, 44% on S"], "r²SCAN+rVV10 with spin–orbit coupling": ["1.02: filled", "1.08: filled", "1.37: filled"]}, "charge_correction_eV": 0.37, "nearest_atoms": ["Ge 0.00 0.00 2.71", "S 1.77 -1.02 1.36", "S 0.00 2.04 1.36", "S -1.77 -1.02 1.36", "Hf 0.00 0.00 -0.33"]}], "lowest_neutral_shapes_of_the_search": [{"method": "r²SCAN+rVV10, roughly, in the small cell", "above_the_lowest_eV": 0.0, "net_spin_μB": 0, "structure": "One Ge lies 1.33 Å beyond the sheet's outer plane of atoms, in line with a site of Hf along the normal, with 3 S at 2.47, 2.57 and 2.59 Å and 1 Hf at 2.73 Å."}, {"method": "r²SCAN+rVV10, roughly, in the small cell", "above_the_lowest_eV": 0.42, "net_spin_μB": 0, "structure": "One Ge lies 1.16 Å beyond the sheet's outer plane of atoms, in a hollow, with 3 S at 2.43, 2.50 and 2.56 Å and 1 Hf at 2.94 Å."}, {"method": "r²SCAN+rVV10, roughly, in the small cell", "above_the_lowest_eV": 0.48, "net_spin_μB": 0, "structure": "One Ge lies 1.04 Å beyond the sheet's outer plane of atoms, in line with a site of S on the sheet's far side along the normal, with 3 S at 2.46 (×2) and 2.59 Å and 3 Hf at 3.06, 3.10 and 3.37 Å."}, {"method": "r²SCAN+rVV10, roughly, in the small cell", "above_the_lowest_eV": 0.5, "net_spin_μB": 2, "structure": "One Ge lies 1.34 Å beyond the sheet's outer plane of atoms, in line with a site of S on the sheet's far side along the normal, with 3 S at 2.40 and 2.42 (×2) Å."}], "run_times": ["r²SCAN+rVV10 single point in our DFT code (36 atoms): 14 s on 4 vCPUs (AMD EPYC).", "r²SCAN+rVV10 rough relaxations of the search, up to eight in turn, in our DFT code, 18 runs (37 atoms): 37 to 1,377 s each on 4 vCPUs (AMD EPYC 9755).", "relaxations with a learned potential, and not DFT (37 atoms): 2 s on one shared H100.", "r²SCAN+rVV10 single point in our DFT code, 6 runs (108 to 109 atoms): 43 to 193 s each on 16 vCPUs (AMD EPYC, AMD EPYC 9755).", "r²SCAN+rVV10 relaxation in our DFT code, 17 runs (109 atoms): 120 to 764 s each on 16 vCPUs (AMD EPYC 9755).", "HSE06 single point in our DFT code (108 atoms): 17 s on one H200.", "HSE06 relaxation in our DFT code, 12 runs (109 atoms): 14 to 36 s each on one H100.", "HSE06 search for a lower electronic state in our DFT code, 4 runs (109 atoms): 35 to 54 s each on one H100.", "r²SCAN+rVV10 search for a lower electronic state in our DFT code, 5 runs (109 atoms): 370 to 888 s each on 16 vCPUs (AMD EPYC 9755).", "screened hybrid single point in our DFT code (108 atoms): 38 s on one H200.", "screened hybrid single point with a search for a lower electronic state in our DFT code, 4 runs (109 atoms): 43 to 124 s each on one H100.", "rev-vdW-DF2 single point in our DFT code (108 atoms): 30 s on 16 vCPUs (AMD EPYC).", "rev-vdW-DF2 relaxation with a search for a lower electronic state in our DFT code, 4 runs (109 atoms): 180 to 793 s each on 16 vCPUs (AMD EPYC 9755).", "r²SCAN+rVV10 spin–orbit single point in our DFT code (108 atoms): 22 s on one H100.", "r²SCAN+rVV10 spin–orbit single point with a search for a lower electronic state in our DFT code, 4 runs (109 atoms): 20 to 41 s each on one H100."]}